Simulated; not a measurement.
{"material": "amorphous SiO₂/largely crystalline HfO₂ with an oxide layer of 75% Mo and 25% In", "family": "dipole layers between amorphous silica and largely crystalline hafnia", "design": {"dopant": "Mo", "codopant": "In", "share": 25}, "added_cations_1e14_per_cm2": {"In": 1.81, "Mo": 5.44}, "method": "Learned potentials made this structure. NEP89 quenched the two films, and PET-MAD relaxed them, and then, with every mass set to 25 u, melted the middle of the stack at 5000 K, held it at 3200 K for 4.5 ps, cooled it to 1400 K in 9 ps and then to 100 K, and relaxed it. r²SCAN at 500 eV (PAW, Γ point, dipole correction) then relaxed it for up to 12 steps, towards 0.12 eV/Å. Atoms tagged 0 stayed where the potentials put them, and those tagged 2 moved as one body. The undoped stacks' and crystalline oxides' values were calculated beforehand in the DFT code, with the same PAW files. A threshold shift is the vacuum step of a blank, which is the same stack with a layer of HfO₂, less this stack's.", "check_against_measurements": "This method missed its check: for six elements, differences between mean shifts were 0.32 V off, where 0.25 was allowed and predicting no change gives 0.44. That supports a large change's direction, and not its size. The other quantities are unchecked. No measured shift was compared for In. No measured shift was compared for Mo.", "limits": "There is no silicon channel, gate metal or fixed charge, and the layer was put at the interface by hand. The potentials have no explicit long-range electrostatics. PET-MAD's energies favour large dipoles more than r²SCAN's do, so it probably exaggerates differences between layers. The slab's free faces can set its gap. The melt's height is fixed by an assumed volume for each oxide, which the added thickness mostly repeats.", "note": "This is one small glass. Its step scatters from glass to glass by 0.6 to 1.2 V, depending on the layer, so only the mean of many is a prediction. A state's shares are as the DFT code divides it among the atoms, and another division would give other shares.", "zero_of_the_shifts": "The blank only adds HfO₂ to HfO₂, which should shift nothing, yet its vacuum step lies 0.26 ± 0.05 V from that of the stack with no layer, for an unknown cause. So the zero of these shifts is unsure by about that much, and those from the blank were mostly more negative than the measured ones.", "threshold_shift_of_all_cells_V": {"mean": -0.289, "standard_error": 0.073, "cells": 125, "mean_from_the_stack_with_no_layer": -0.028}, "r2SCAN": {"vacuum_step_hafnia_less_silica_eV": -0.947, "slab_gap_eV": 2.529, "highest_filled_state_shares": {"Si": 0.0, "O": 0.95, "Hf": 0.05, "Mo": 0.0, "In": 0.0}, "lowest_empty_state_shares": {"Si": 0.01, "O": 0.4, "Hf": 0.02, "Mo": 0.35, "In": 0.23}, "threshold_shift_V": -0.015, "largest_force_left_eV_per_angstrom": 0.239, "dopants": {"In": {"effective_coordination_number": 4.04, "oxygen_bond_angstrom": 2.077, "share_of_its_oxygens_on_Si": 0.12, "share_of_its_oxygens_on_Hf": 0.25}, "Mo": {"effective_coordination_number": 3.95, "oxygen_bond_angstrom": 1.776, "share_of_its_oxygens_on_Si": 0.08, "share_of_its_oxygens_on_Hf": 0.56}}, "Si_O_Si_bridges": 45, "oxygens_on_one_Si": 6, "O_O_bonds": 0}, "structure_from_the_learned_potentials": {"cell_angstrom": [10.5, 10.5, 30.0], "elements": "Si O Si O O Si Si O Si O O O O Si O Si O O O O Si O Si O O Si Si Si O O O O Si O O Si O O O Si O O O Si O Si O O O O O O O Si Si O O O O O O O Si Si Si O Si O O Si O O Hf Hf Hf Hf Hf O O O Hf Hf O Hf Hf O O O O O O Hf O O O O O O Hf Hf O Hf O O O O O O Hf O O O Hf O Hf O Hf Hf O O O O O Hf O Hf O O O O O Hf Hf O Hf Hf O O O O O O O O O O O Mo Mo O O O O O O In O O O O O O O O O Mo Mo In O Mo O O Mo", "tags": "11110010100100000000010111100001010100101010001010110011000111111111001122212222211122112112121211111212111212122212112122121212122112212111212211111111111111111111111111111", "positions_angstrom": [[7.026, 4.787, 8.906], [3.797, 3.7, 11.367], [1.806, 0.744, 13.119], [1.077, 9.998, 12.378], [0.617, 8.298, 5.581], [5.634, 7.336, 8.261], [4.168, 4.814, 10.239], [6.863, 6.361, 8.711], [1.416, 8.628, 11.608], [8.092, 10.269, 7.657], [0.619, 5.64, 5.716], [5.279, 8.154, 9.626], [3.835, 1.949, 5.09], [0.667, 4.243, 6.546], [4.625, 6.351, 7.435], [8.202, 0.136, 6.062], [4.425, 3.103, 7.332], [7.179, 9.641, 5.25], [0.771, 4.534, 8.145], [8.822, 2.155, 8.291], [4.677, 1.736, 8.17], [5.589, 4.373, 9.566], [8.435, 2.931, 6.924], [2.951, 8.45, 8.92], [9.218, 6.004, 12.102], [0.032, 6.22, 13.111], [3.105, 2.299, 10.863], [1.352, 7.004, 6.176], [7.817, 1.752, 5.939], [5.42, 7.312, 5.089], [9.778, 3.491, 6.224], [0.706, 8.581, 10.11], [3.579, 0.453, 5.733], [7.924, 0.846, 10.331], [2.006, 3.444, 6.114], [3.805, 7.894, 10.225], [9.753, 10.49, 5.582], [1.272, 7.04, 7.81], [1.018, 7.307, 12.445], [5.799, 8.831, 5.655], [6.98, 8.1, 13.834], [2.869, 7.014, 5.628], [2.993, 1.265, 12.104], [7.788, 0.97, 8.705], [6.238, 1.427, 8.494], [0.658, 9.84, 6.078], [8.238, 4.571, 9.963], [2.009, 0.063, 5.524], [1.646, 2.703, 10.2], [0.725, 9.852, 7.687], [7.807, 1.461, 13.234], [2.832, 6.328, 14.749], [3.978, 0.544, 7.311], [3.627, 3.347, 5.936], [10.349, 3.287, 13.34], [0.825, 2.02, 13.225], [5.976, 8.555, 7.248], [4.214, 4.76, 5.337], [7.401, 4.099, 7.447], [0.384, 4.958, 10.517], [2.443, 4.01, 18.352], [3.987, 1.706, 9.641], [9.379, 4.729, 11.085], [1.427, 4.192, 9.549], [7.147, 1.232, 11.705], [4.017, 6.344, 10.74], [1.351, 8.523, 8.612], [7.047, 4.935, 13.8], [4.566, 9.791, 5.172], [4.319, 6.324, 5.832], [9.472, 3.078, 14.672], [2.918, 4.731, 9.218], [6.857, 4.396, 23.379], [9.445, 2.643, 24.478], [4.194, 9.646, 24.471], [5.946, 2.567, 20.394], [9.447, 9.643, 24.475], [8.298, 0.897, 24.903], [5.448, 6.144, 22.895], [2.726, 6.145, 23.09], [1.611, 4.396, 23.382], [0.705, 2.866, 17.397], [6.398, 0.818, 21.221], [9.896, 2.476, 20.918], [9.444, 6.142, 24.477], [5.488, 4.399, 24.854], [6.854, 8.002, 21.296], [2.327, 1.516, 17.562], [0.238, 7.898, 24.844], [8.342, 7.381, 16.716], [4.661, 0.997, 16.207], [1.611, 7.896, 23.374], [1.33, 4.43, 16.206], [8.296, 4.396, 24.906], [2.187, 0.25, 14.631], [0.237, 4.392, 24.852], [7.411, 6.101, 19.16], [1.469, 9.827, 19.065], [6.097, 6.28, 20.572], [8.649, 1.657, 15.848], [10.344, 6.535, 18.664], [6.86, 7.891, 23.376], [9.188, 3.324, 17.398], [2.724, 2.648, 23.094], [8.03, 2.609, 20.057], [3.488, 9.462, 17.465], [3.556, 2.869, 20.599], [0.199, 2.638, 22.896], [2.775, 1.077, 19.552], [7.978, 6.142, 23.084], [0.902, 7.981, 21.198], [5.445, 2.654, 22.894], [6.861, 0.896, 23.376], [2.724, 9.647, 23.082], [0.19, 9.842, 20.716], [5.487, 0.898, 24.843], [1.854, 10.362, 16.534], [0.384, 6.072, 20.734], [8.298, 7.889, 24.903], [7.201, 0.834, 17.134], [7.973, 2.648, 23.089], [3.047, 7.9, 24.901], [9.287, 0.632, 21.046], [4.194, 2.648, 24.48], [6.07, 9.536, 18.782], [1.608, 0.896, 23.376], [1.471, 0.87, 21.24], [3.047, 0.894, 24.902], [4.758, 1.53, 18.949], [0.196, 9.647, 22.89], [5.488, 7.896, 24.847], [2.995, 8.259, 19.043], [5.597, 9.514, 20.709], [3.047, 4.399, 24.911], [4.196, 6.146, 24.48], [8.161, 4.262, 18.898], [5.447, 9.642, 22.887], [6.317, 3.577, 18.524], [3.659, 9.925, 20.302], [6.553, 4.397, 21.245], [0.203, 6.141, 22.897], [9.526, 4.592, 20.446], [0.238, 0.891, 24.85], [7.97, 9.643, 23.094], [6.411, 10.324, 12.175], [8.994, 9.324, 12.463], [4.625, 7.647, 20.027], [6.512, 3.229, 13.633], [7.7, 9.695, 13.456], [5.961, 9.043, 16.043], [9.954, 6.737, 14.518], [3.053, 8.617, 11.451], [9.29, 9.023, 19.059], [0.66, 4.716, 13.326], [1.506, 4.406, 21.259], [7.981, 6.562, 14.717], [4.864, 3.245, 13.857], [0.609, 2.405, 19.348], [2.23, 6.296, 19.893], [4.31, 4.531, 16.331], [0.458, 8.728, 16.772], [6.866, 2.725, 15.413], [9.364, 3.386, 12.017], [6.381, 2.663, 11.757], [2.839, 6.821, 17.478], [5.694, 10.281, 17.145], [2.808, 5.521, 16.224], [5.218, 2.789, 17.002], [0.055, 1.148, 16.512], [9.683, 7.929, 17.744], [8.475, 10.286, 15.01], [4.549, 5.137, 19.718], [2.953, 4.49, 19.934]]}, "structure_after_r2SCAN": {"cell_angstrom": [10.5, 10.5, 30.0], "elements": "Si O Si O O Si Si O Si O O O O Si O Si O O O O Si O Si O O Si Si Si O O O O Si O O Si O O O Si O O O Si O Si O O O O O O O Si Si O O O O O O O Si Si Si O Si O O Si O O Hf Hf Hf Hf Hf O O O Hf Hf O Hf Hf O O O O O O Hf O O O O O O Hf Hf O Hf O O O O O O Hf O O O Hf O Hf O Hf Hf O O O O O Hf O Hf O O O O O Hf Hf O Hf Hf O O O O O O O O O O O Mo Mo O O O O O O In O O O O O O O O O Mo Mo In O Mo O O Mo", "tags": "11110010100100000000010111100001010100101010001010110011000111111111001122212222211122112112121211111212111212122212112122121212122112212111212211111111111111111111111111111", "positions_angstrom": [[7.021, 4.787, 8.898], [3.815, 3.692, 11.361], [1.757, 0.662, 13.015], [0.969, 9.96, 12.261], [0.617, 8.298, 5.581], [5.634, 7.336, 8.261], [4.176, 4.814, 10.237], [6.863, 6.361, 8.711], [1.368, 8.576, 11.555], [8.092, 10.269, 7.657], [0.619, 5.64, 5.716], [5.273, 8.16, 9.624], [3.835, 1.949, 5.09], [0.667, 4.243, 6.546], [4.625, 6.351, 7.435], [8.202, 0.136, 6.062], [4.425, 3.103, 7.332], [7.179, 9.641, 5.25], [0.771, 4.534, 8.145], [8.822, 2.155, 8.291], [4.677, 1.736, 8.17], [5.599, 4.359, 9.579], [8.435, 2.931, 6.924], [2.951, 8.469, 8.9], [9.21, 5.875, 12.144], [0.102, 6.108, 13.059], [3.094, 2.308, 10.842], [1.352, 7.004, 6.176], [7.817, 1.752, 5.939], [5.42, 7.312, 5.089], [9.778, 3.491, 6.224], [0.684, 8.514, 10.062], [3.579, 0.453, 5.733], [7.934, 0.737, 10.309], [2.006, 3.444, 6.114], [3.79, 7.895, 10.205], [9.753, 10.49, 5.582], [1.272, 7.04, 7.81], [1.007, 7.251, 12.394], [5.799, 8.831, 5.655], [7.099, 7.461, 13.483], [2.869, 7.014, 5.628], [2.935, 1.236, 12.036], [7.788, 0.97, 8.705], [6.238, 1.427, 8.494], [0.658, 9.84, 6.078], [8.233, 4.561, 9.939], [2.009, 0.063, 5.524], [1.633, 2.747, 10.216], [0.725, 9.852, 7.687], [8.02, 1.3, 13.096], [2.875, 6.198, 14.474], [3.978, 0.544, 7.311], [3.627, 3.347, 5.936], [10.352, 3.228, 13.228], [0.736, 1.893, 13.214], [5.976, 8.555, 7.248], [4.214, 4.76, 5.337], [7.401, 4.099, 7.447], [0.379, 5.031, 10.47], [2.151, 3.956, 18.053], [3.958, 1.714, 9.617], [9.394, 4.685, 11.034], [1.431, 4.224, 9.545], [7.192, 0.993, 11.718], [4.023, 6.347, 10.72], [1.349, 8.519, 8.588], [6.836, 4.679, 13.613], [4.566, 9.791, 5.172], [4.319, 6.324, 5.832], [9.412, 3.106, 14.54], [2.927, 4.736, 9.216], [6.609, 4.332, 23.052], [9.196, 2.579, 24.15], [3.946, 9.582, 24.143], [5.819, 2.512, 20.079], [9.198, 9.579, 24.148], [8.049, 0.833, 24.576], [5.2, 6.08, 22.567], [2.478, 6.081, 22.763], [1.362, 4.332, 23.054], [0.468, 2.821, 17.002], [6.188, 0.74, 20.895], [9.752, 2.393, 20.557], [9.195, 6.078, 24.15], [5.24, 4.335, 24.527], [6.581, 7.961, 20.978], [2.226, 1.447, 17.205], [-0.011, 7.834, 24.516], [8.187, 7.095, 16.441], [4.81, 0.778, 15.941], [1.362, 7.832, 23.047], [1.331, 4.216, 15.757], [8.048, 4.332, 24.578], [2.18, 0.106, 14.466], [-0.011, 4.328, 24.524], [7.23, 6.103, 18.904], [1.236, 9.811, 18.689], [5.849, 6.233, 20.243], [8.623, 1.232, 15.099], [10.219, 6.446, 18.4], [6.611, 7.827, 23.048], [9.233, 3.71, 17.249], [2.475, 2.584, 22.767], [7.872, 2.54, 19.755], [3.231, 9.229, 17.104], [3.27, 2.808, 20.303], [-0.049, 2.574, 22.568], [2.512, 1.066, 19.246], [7.73, 6.078, 22.756], [0.696, 7.932, 20.859], [5.196, 2.59, 22.567], [6.612, 0.832, 23.049], [2.475, 9.583, 22.755], [-0.053, 9.771, 20.361], [5.238, 0.834, 24.515], [1.674, 10.22, 16.336], [0.188, 6.006, 20.432], [8.049, 7.825, 24.576], [7.465, 0.373, 16.587], [7.724, 2.584, 22.762], [2.799, 7.836, 24.574], [9.08, 0.568, 20.724], [3.946, 2.584, 24.153], [5.952, 9.483, 18.416], [1.36, 0.832, 23.049], [1.227, 0.799, 20.922], [2.799, 0.83, 24.574], [4.54, 1.517, 18.707], [-0.052, 9.583, 22.563], [5.24, 7.832, 24.52], [2.747, 8.166, 18.724], [5.353, 9.476, 20.358], [2.798, 4.335, 24.584], [3.947, 6.082, 24.152], [7.979, 4.266, 18.656], [5.198, 9.578, 22.56], [6.204, 3.438, 18.182], [3.421, 9.871, 19.951], [6.35, 4.348, 20.906], [-0.046, 6.077, 22.57], [9.35, 4.509, 20.201], [-0.011, 0.827, 24.522], [7.722, 9.579, 22.766], [6.472, 10.067, 12.16], [8.937, 8.77, 11.924], [4.435, 7.613, 19.609], [6.251, 2.998, 13.585], [7.76, 9.039, 13.094], [5.968, 8.752, 15.593], [10.028, 6.524, 14.499], [3.01, 8.599, 11.425], [9.067, 8.888, 18.764], [0.739, 4.602, 13.152], [1.288, 4.327, 20.934], [8.089, 6.008, 14.594], [4.611, 3.03, 13.906], [0.459, 2.211, 18.966], [2.068, 6.233, 19.658], [4.232, 4.433, 16.192], [0.235, 8.591, 16.507], [6.826, 2.418, 15.2], [9.432, 3.289, 11.861], [6.21, 2.283, 11.795], [2.551, 6.663, 17.19], [5.873, 10.029, 16.698], [2.718, 5.384, 15.941], [4.828, 2.605, 16.891], [-0.135, 1.062, 16.132], [9.486, 7.776, 17.464], [8.636, 9.727, 14.513], [4.361, 5.033, 19.362], [2.746, 4.421, 19.617]]}, "run_times": ["melt and quench of 2 cells with the learned potential PET-MAD, 64 runs (173 atoms): 3,303 to 6,552 s each on 4 vCPUs (AMD EPYC).", "r²SCAN relaxation, 128 runs (173 atoms): 122 to 1,024 s each on 16 vCPUs (AMD EPYC, Intel Xeon).", "HSE06 single point, 3 runs (173 atoms): 577 to 1,211 s each on 16 vCPUs (AMD EPYC, Intel Xeon)."]}